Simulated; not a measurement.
{"formula": "LiSr2PuO6", "space_group": "P2_1/c", "property": "magnetic ground state among collinear orders", "method": {"name": "r²SCAN+U (U = 1 eV on Pu)", "program": "dft", "known_error": "Our tests don't give its error for the magnetic order of a compound of Np or Pu, and it can choose the wrong order, or give one to a crystal that really has none."}, "notes": ["The moments are spins alone, and a site's is that within a sphere whose radius is about 0.4 of its atom's shortest bond.", "A label such as O1 counts that element's sites, in the structure's order.", "The values with spin–orbit coupling rest on a further run, with no atom moved and the spins started along c. All the others leave it out. A small change in an actinide's spin doesn't show that the coupling matters little.", "The moments on plutonium are the spins alone, without the orbital moment, which opposes the spin and is usually as large or larger. The real moments on plutonium, and their order, may be quite different, or they may vanish.", "With spin–orbit coupling a gap in r²SCAN+U is usually too narrow, so it needn't be nearer the real one than the gap without."], "caution": "Some of these results are doubtful; see the notes after them.", "structure": {"cell": {"a": 5.769, "b": 5.802, "c": 9.916, "beta": 125.41}, "sites": [["Li", "2a", 0, 0, 0], ["Sr", "4e", 0.2416, 0.0374, 0.7481], ["Pu", "2d", 0.5, 0, 0.5], ["O", "4e", 0.188, 0.2017, 0.464], ["O", "4e", 0.2605, 0.7238, 0.46], ["O", "4e", 0.3326, 0.0185, 0.2595]], "relaxed_in": "r²SCAN+U (U = 1 eV on Pu)", "starting_structure": "a calculated one from the Alexandria database"}, "values": {"magnetic_order": "antiferromagnetic", "kind_of_order_is_decided_in_this_method": false, "net_moment_μB_per_formula_unit": 0.0, "site_moments_μB": {"Pu": [1.23, -1.23], "O1": [0.08, -0.08], "O2": [0.08, -0.08], "O3": [0.07, -0.07]}, "with_spin_orbit": {"sizes_of_spin_moments_μB": {"Pu": 1.12}}, "without_it_on_the_same_k_points": {"sizes_of_spin_moments_μB": {"Pu": 1.23}}, "list_of_orders": [{"order": "spins opposed in 3/5 of the Pu–Pu pairs at 5.75 Å and all at 5.80 Å", "energy_meV_per_magnetic_atom": -0.4}, {"order": "spins opposed in 2/5 of the Pu–Pu pairs at 5.75 Å and all at 5.80 Å", "energy_meV_per_magnetic_atom": -0.4}, {"order": "the ground state's order (spins opposed in 4/5 of the Pu–Pu pairs at 5.75 Å and none at 5.80 Å)", "energy_meV_per_magnetic_atom": -0.4}, {"order": "spins opposed in 3/5 of the Pu–Pu pairs at 5.75 Å and none at 5.80 Å", "energy_meV_per_magnetic_atom": -0.3}, {"order": "parallel spins", "energy_meV_per_magnetic_atom": 0}]}, "ground_state": {"method": "r²SCAN+U", "program": "dft", "energy_above_hull_meV_per_atom": 0}, "notes_on_the_results": {"notes": ["By their coarse meshes of k-points, the list's energies can be several meV off.", "The lowest orders that were compared lie within 1 meV per magnetic atom of each other, so in this method the crystal would order only below about 10 K, if at all, unless other pairs of spins couple more strongly.", "The magnetic order is undecided, since the lowest states are too close to rank with confidence. One of them has a net moment of 1.0 μB per formula unit, and the values are for another. Spins are opposed in 4/5 of the Pu–Pu pairs at 5.75 Å and in none at 5.80 Å. The spins form alternating (001) layers, 4.0 Å apart.", "This is the lowest state found from nine collinear starts. The list's distances and energies, per Pu, are from rougher runs with fewer k-points, on the structure relaxed from parallel spins. With the full k-points, and relaxed only where that promised a gain, this state lies 0.4 meV per Pu below parallel spins. Relaxing this order promised next to no gain, so its structure is the one to which the parallel start relaxed. The gap depends on the order: in r²SCAN+U and on the same k-points, another state, with a net moment of 1.0 μB per formula unit, has a gap that is 0.12 eV narrower. The list leaves out further states, from −0.2 up.", "The electrons with a U may settle in several states, and this is the lowest that a search found in this cell."]}}